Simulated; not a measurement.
{"step": "CH3OH* → CH3O* + H*", "covered_by": "CO*, 14 in the cell, or 12.5 a nm²", "face": "Mo(110)", "about": "Part of a network of reactions for the thermal atomic layer deposition of Mo on itself. The slab was cut from the crystal at rev-vdW-DF2's lattice (a = 3.149 Å), and is 6.7 Å thick, with its lowest 50% of atoms held. In rev-vdW-DF2's tests of this slab with Cl, CO and an adatom, a finer k-mesh than the energies' moved an energy of adsorption by up to 0.03 eV (1.5%), a wider cell (where the site was the same) by 0.02 eV (0.8%), and more held layers by 0.02 eV (0.9%), where the percentages are of those energies' mean size. ", "method": "Plane-wave PAW DFT in our DFT code. rev-vdW-DF2 made the structures and vibrations, from starts that learned potentials proposed, and r²SCAN+rVV10, optB88-vdW and RPBE are single points on those structures. optB88-vdW is close kin to rev-vdW-DF2, so their agreement shows little. RPBE has no dispersion, so it binds large fragments too weakly, to the slab and to each other. A star marks what is adsorbed. Energies are electronic, with no zero-point energy unless they say so. PET-MAD ran with D3 dispersion. The slab is Mo64, with its lowest 32 atoms held, in a cell of 1.12 nm² by 25 Å, with a dipole correction. Its k-mesh is 2×2 shifted for structures and 3×3 for energies, which are extrapolated from a Gaussian smearing of 0.2 eV. Each energy had a search for lower electronic states. rev-vdW-DF2's also tested for a magnet, and the other methods have spin only where it found one. In a bond or a structure the slab's atoms are marked (s) and the layer's (l), and z is from the slab's highest atom under the layer alone. Atoms count as bonded within 1.22 times the sum of their covalent radii plus 0.1 Å, and hollows of different stacking aren't told apart. Wavenumbers are with the slab held still, so by the reduced mass the stretch of a bond to one of its atoms is too low, by up to about half where that atom is much the lighter. The layer is held still too, so the stretch of a heavy atom's bond to one of its light atoms can be several times too low. The layer's copies are spectators, and whatever the equation names is added to them. Every structure has that same count, which stay whole on the slab but are arranged anew, and its energy is taken against the layer alone, as its own search arranged it, which needn't be the lowest way. What is added can squeeze the spectators into the rest of a small cell, which can cost more than on a wide face at this coverage. Only a metal atom that is added, bare or in a complex, may bond to spectators, and not if one of its ligands is their like. Any other bond to one counts as another species, and so as another step. Whether such a layer would form, or last at a process's temperature, isn't tested here. Each reactant and product is at its lowest found, in a cell of its own with the whole layer.", "the_layer_alone_in_rev-vdW-DF2": {"copies_by_their_bonds": {"C to 1 Mo": 6, "C to 2 Mo": 4, "C to 3 Mo": 4}}, "search": "The learned potential PET-MAD began 18 scans and 40 guesses with the bonds half made, tried tops in 64 further arrangements of the spectators, and refined the lowest. DFT tried 3 of its lowest paths, and a lower one may exist. Moves between sites, of the spectators too, are taken to be faster than the step.", "known_errors": ["Against 15 barriers of small molecules on Ru, Rh, Ir and NiAl, derived from measurements (three are those of functionals that match molecular beams, one of them RPBE), the mean absolute error was 0.41 eV (46% of the mean size) in rev-vdW-DF2, 0.50 (55%) in r²SCAN+rVV10, 0.35 (39%) in optB88-vdW and 0.16 (18%) in RPBE. On average rev-vdW-DF2 put the 7 from the gas 0.56 eV (77%) too low, the 5 splittings on the surface 0.29 eV (31%) too low and the 3 recombinations 0.28 eV (22%) too high. In rev-vdW-DF2, 29 differences between them of over 0.2 eV (0.87 on average) were 58% off, and 86% had the right sign. So rev-vdW-DF2 missed our pass mark (0.2 eV and 25%, with differences under 50% off and 85% right in sign). RPBE met it. Trends between faces are barely tested. No measured case had a halogen, a precursor or a large ligand, or was on Mo or a silicide.", "That check is of clean faces. Among spectators only two values were checked, water's binding among O on Ru and CO's barrier to burning among O on Rh (with 0.44 of a layer, against the measured 0.5), and the mean absolute error was 0.18 eV (20% of the mean size) in rev-vdW-DF2, 0.33 (37%) in r²SCAN+rVV10, 0.18 (21%) in optB88-vdW and 0.27 (30%) in RPBE. These are too few for a pass.", "A lower arrangement may exist. A fragment that is no step's reactant has seldom had such a start.", "Of 161 random states and tops on covered faces, a search twice as long from another seed found one lower by over 0.1 eV for 29 (18%), by 1.12 eV at most, and only a higher one for 25. It found one for 1 of the 2 that had none.", "In 14 random cases with no spin in the narrower cells, VASP's r²SCAN+rVV10 gave the saddles' heights over their two ends within 0.008 eV of this program's on average (1.0% of their mean size), and 0.04 eV at worst."], "outcome": "The top is a saddle that was converged on DFT's forces, with a negative curvature along its mode. DFT relaxations from its two sides gave the structures before and after it. Those could stop at 0.05 eV/Å, so either may be a shelf and no true minimum.", "top_above_the_reactants_eV": {"covered": {"rev-vdW-DF2": 0.55, "r²SCAN+rVV10": 0.56, "optB88-vdW": 0.64, "RPBE": 0.75, "range": "0.20 eV, 32% of their mean size (0.09 eV without RPBE)"}, "clean": {"rev-vdW-DF2": 0.25, "r²SCAN+rVV10": 0.25, "optB88-vdW": 0.28, "RPBE": 0.41}}, "top_above_the_free_molecule_eV": {"covered": {"rev-vdW-DF2": 0.05, "r²SCAN+rVV10": -0.37, "optB88-vdW": 0.22, "RPBE": 1.73, "range": "2.10 eV, 354% of their mean size (0.59 eV without RPBE)", "signs": "differ"}, "clean": {"rev-vdW-DF2": -0.6, "r²SCAN+rVV10": -0.72, "optB88-vdW": -0.59, "RPBE": 0.13}}, "top_above_the_products_eV": {"covered": {"rev-vdW-DF2": 1.55, "r²SCAN+rVV10": 1.87, "optB88-vdW": 1.46, "RPBE": 1.2, "range": "0.67 eV, 44% of their mean size (0.41 eV without RPBE)"}, "clean": {"rev-vdW-DF2": 1.82, "r²SCAN+rVV10": 1.94, "optB88-vdW": 1.86, "RPBE": 1.7}}, "reaction_energy_eV": {"covered": {"rev-vdW-DF2": -1.0, "r²SCAN+rVV10": -1.31, "optB88-vdW": -0.82, "RPBE": -0.45, "range": "0.86 eV, 96% of their mean size (0.49 eV without RPBE)", "signs": "agree"}, "clean": {"rev-vdW-DF2": -1.57, "r²SCAN+rVV10": -1.69, "optB88-vdW": -1.58, "RPBE": -1.29}}, "rise_of_the_top_from_the_clean_face_eV": {"rev-vdW-DF2": 0.65, "r²SCAN+rVV10": 0.34, "optB88-vdW": 0.81, "RPBE": 1.6, "range": "1.26 eV, 148% of their mean size (0.47 eV without RPBE)", "signs": "agree"}, "rates": {"about": "By transition-state theory, at kT/h over the highest in free energy of the top and the two sides, with no tunnelling, diffusion or count of equivalent paths. Where two fragments meet, a constant is per site, and is to be multiplied by both coverages. The adsorbate's atoms vibrate harmonically on a rigid slab, with imaginary modes and those under 50 cm⁻¹ raised to that, which understates the entropy of what is loosely bound. They leave out the layer's own vibrations and the entropy of its arrangements.", "°C": [200, 300, 400], "forward": {"rev-vdW-DF2_zero_point_change_to_the_top_eV": -0.17, "rev-vdW-DF2_prefactor_over_the_top_at_300_°C_per_s": "3.0e+12", "log10_rate_constant_per_s": {"rev-vdW-DF2": [8.4, 9.1, 9.6], "r²SCAN+rVV10": [8.3, 9.1, 9.6], "optB88-vdW": [7.5, 8.4, 9.0], "RPBE": [6.3, 7.4, 8.2], "range": [2.1, 1.7, 1.4], "range_without_RPBE": [0.9, 0.7, 0.6]}}, "backward": {"rev-vdW-DF2_zero_point_change_to_the_top_eV": -0.08, "rev-vdW-DF2_prefactor_over_the_top_at_300_°C_per_s": "2.5e+13", "log10_rate_constant_per_s": {"rev-vdW-DF2": [-2.4, 0.5, 2.5], "r²SCAN+rVV10": [-5.7, -2.3, 0.1], "optB88-vdW": [-1.3, 1.3, 3.2], "RPBE": [1.4, 3.6, 5.1], "range": [7.1, 5.9, 5.0], "range_without_RPBE": [4.4, 3.6, 3.1]}}, "from_the_gas": {"about": "Of an ideal gas that is trapped at every collision, and then either leaves or takes this step, on 15 sites a nm². It assumes a free way to where the path begins, which may be a ready hole in the layer, so the real chance may be orders of magnitude lower.", "collisions_per_site_and_s_at_10_Pa": [14000.0, 13000.0, 12000.0], "log10_chance_per_collision_if_the_way_in_is_free": {"rev-vdW-DF2": [-4.5, -4.4, -4.4], "r²SCAN+rVV10": [-0.3, -0.8, -1.2], "optB88-vdW": [-6.3, -5.9, -5.6], "RPBE": [-22.3, -19.2, -16.9], "range": [22.0, 18.4, 15.7], "range_without_RPBE": [6.0, 5.1, 4.4]}}}, "in_rev-vdW-DF2": {"apart": {"CH3OH*": "O to 1 Mo", "CH3O*": "O to 3 Mo", "H*": "H to 3 Mo"}, "along_the_path": {"before": {"eV_against_the_top_on_the_structures_mesh": -0.58, "parting_O5–H6_Å": 0.98, "bonded": "O to 1 Mo"}, "top": {"eV_against_the_top_on_the_structures_mesh": 0.0, "parting_O5–H6_Å": 1.19, "bonded": "O to 3 Mo; H to 2 Mo"}, "after": {"eV_against_the_top_on_the_structures_mesh": -1.61, "parting_O5–H6_Å": 2.75, "bonded": "O to 3 Mo; H to 3 Mo"}}, "at_the_top": {"bonds_to_the_slab_Å": {"O5–Mo(s)": [2.29, 2.47, 2.5], "H6–Mo(s)": [2.08, 2.15]}, "own_bonds_Å": {"C1–H2": 1.09, "C1–H3": 1.09, "C1–H4": 1.09, "C1–O5": 1.49, "O5–H6": 1.19}, "bader_charge_e": -0.22, "bader_charges_e": {"C1": 0.36, "H2": 0.09, "H3": 0.11, "H4": 0.06, "O5": -1.05, "H6": 0.21}, "work_function_eV": {"the_layer_alone": 6.69, "with_it": 6.56}, "wavenumbers_cm-1": "967i 149 200 242 284 337 366 803 843 1104 1117 1326 1412 1418 1438 3007 3106 3149", "to_the_nearest_spectators_Å": ["H3–O(l) 2.03", "H6–C(l) 2.28", "H2–O(l) 2.42"], "structure_Å": "C1 0.00 0.00 3.12; H2 -0.47 -0.93 3.44; H3 1.02 0.09 3.50; H4 -0.60 0.87 3.41; O5 0.06 0.00 1.63; H6 -0.85 0.65 1.22; Mo(s) -1.52 -0.94 -0.06; Mo(s) 1.24 -0.92 -0.10; Mo(s) 0.32 1.66 -0.18; O(l) 2.87 -0.24 2.74; C(l) -2.69 -0.64 1.64; O(l) -1.60 -2.98 2.85"}}, "notes": ["In RPBE the reactant lies above the free molecule at this structure, so barriers and rates from that state mean little there."], "doubts": ["The barrier to getting through the layer from the gas has no estimate here, and may be what limits this step."], "run_times": ["a search for a fragment's layers with the learned potential PET-MAD (104 atoms): 2,762 s on 16 vCPUs (AMD EPYC).", "anneals by molecular dynamics, and relaxations with a learned potential, and not DFT (92 atoms): 118 s on one shared H100.", "relaxations with a learned potential, and not DFT (92 atoms): 1 s on one shared H100.", "rev-vdW-DF2 relaxation of a slab in our DFT code, 4 runs (92 atoms): 68 to 89 s each on 16 vCPUs (AMD EPYC).", "rev-vdW-DF2 single point on a slab in our DFT code, with a search for lower electronic states, 4 runs (92 to 98 atoms): 38 to 387 s each on 16 vCPUs (AMD EPYC, Intel Xeon).", "a search for a fragment's poses with the learned potential PET-MAD (70 atoms): 112 s on 16 vCPUs (AMD EPYC).", "a search for a step's saddles with the learned potential PET-MAD, 2 runs (70 to 98 atoms): 804 to 1,811 s each on 16 vCPUs (AMD EPYC, Intel Xeon).", "a search for a fragment's poses among spectators with the learned potential PET-MAD (98 atoms): 543 s on 16 vCPUs (Intel Xeon).", "rev-vdW-DF2 search for a saddle and its ends in our DFT code, with the learned potential PET-MAD choosing the steps (98 atoms): 1,109 s on 16 vCPUs (AMD EPYC).", "r²SCAN+rVV10 single point on a slab in our DFT code, with a search for lower electronic states, 2 runs (92 to 98 atoms): 168 to 263 s each on 16 vCPUs (AMD EPYC, Intel Xeon).", "optB88-vdW single point on a slab in our DFT code, with a search for lower electronic states, 2 runs (92 to 98 atoms): 73 to 78 s each on 16 vCPUs (AMD EPYC).", "RPBE single point on a slab in our DFT code, with a search for lower electronic states, 2 runs (92 to 98 atoms): 53 to 57 s each on 16 vCPUs (AMD EPYC).", "rev-vdW-DF2 force constants of an adsorbate by finite differences in our DFT code (98 atoms): 578 s on 16 vCPUs (AMD EPYC)."]}